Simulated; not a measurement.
{"formula": "Sr6N3BrF2", "space_group": "P-3m1", "property": "spin–orbit splittings at the band edges", "method": {"name": "r²SCAN with spin–orbit coupling", "program": "dft", "known_error": "In our tests on 11 semiconductors with no atom heavier than tellurium, r²SCAN's split-off energies were typically 5% under the measured ones (in Carrier and Wei, arXiv:cond-mat/0403409), while its gaps are usually too narrow, and its spin splittings have had only one test against measurement (Sakano et al., arXiv:1205.3005)."}, "notes": ["The bands, and so the gap, were made self-consistent with spin–orbit coupling, with no atom moved.", "The crystal has an inversion, which with time reversal keeps every level twofold, so no band's spins are split.", "The remaining notes are on the crystal's structure and ground state.", "The gap in r²SCAN is typically 20 to 30% too narrow, by our tests."], "values": {"r²SCAN_gap_without_the_coupling_eV": 1.99, "r²SCAN_gap_with_the_coupling_eV": 1.98, "valence_top_at": "M", "conduction_bottom_at": "Γ", "valence_spin_splitting_meV": 0, "valence_spin_splitting_coefficient_α_eV_Å": 0, "conduction_spin_splitting_meV": 0, "conduction_spin_splitting_coefficient_α_eV_Å": 0}, "structure": {"cell": {"a": 3.828, "c": 19.527}, "sites": [["Sr", "2c", 0, 0, 0.2402], ["Sr", "2d", "1/3", "2/3", 0.0693], ["Sr", "2d", "1/3", "2/3", 0.6212], ["N", "1a", 0, 0, 0], ["N", "2d", "1/3", "2/3", 0.3095], ["Br", "1b", 0, 0, 0.5], ["F", "2d", "1/3", "2/3", 0.8452]], "relaxed_in": "r²SCAN", "starting_structure": "a calculated one, made by putting other elements into a structure from the Materials Project or the Crystallography Open Database and relaxing it with the learned potential PET-OMat"}, "ground_state": {"method": "r²SCAN", "program": "dft", "energy_above_hull_meV_per_atom": 6, "magnetic_order": "none"}, "notes_on_the_results": {"notes": ["Without the coupling, neither edge is a threefold level that lies clear of the other bands, so no split-off energy is given."]}, "run_times": {"this_property": ["r²SCAN+SOC single point with band energies (12 atoms, 36 k-points, with a search for the band edges over many further k-points): 17 s on 16 vCPUs (Intel Xeon)."]}}